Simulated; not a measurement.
{"material": "amorphous Ti₅₆Zr₄₄ oxide", "family": "amorphous high-κ oxides", "design": {"base": "Zr", "second": "Ti", "second_percent": 56, "third": null, "third_percent": 0, "fourth": null, "fourth_percent": 0, "nitrogen": 0}, "nominal_atomic_percent": {"O": 66.67, "Ti": 18.67, "Zr": 14.67}, "method": "One cell of this glass, which learned potentials quenched from the melt and DFT then relaxed. One cell's values scatter about the glass's. Springs kept the hot anions from pairing. So fast a quench leaves more disorder than a real glass has, and the composition may really crystallise or unmix. VASP then calculated the cells in r²SCAN+rVV10 at one k-point, without spin. A cell counts as relaxed if no force is over 0.15 eV/Å. A learned potential proposes how the ions follow a strain or a field, and directions in which it slides are pinned. That can leave one cell's modulus a fifth too high. The moduli are Voigt's averages, an upper bound. Neighbours are counted within 1.32 times the cation's usual distance to its three nearest anions, and their means are over the cations. The mean bond length averages each kind of bond's median. The formation energy is from the elements' crystals and molecules, whose runs had their own cutoff and k-meshes, with no correction. The electrons' responses are plain r²SCAN's. The spectrum is of independent electrons on a finer mesh, with the empty bands raised by HSE06's shift. Tauc's line is fitted where α is 30,000 to 200,000 per cm, and no gap is given where it ends well below the cells' lowest transitions. The index is at 633 nm, from ε∞ in a finite field, with that spectrum's dispersion.", "check_against_measurements": {"summary": "Against measurements on dense films and bulk glasses of oxides and oxynitrides, this method's mean error, and its root-mean-square error in a change, were: density 1% low and 5% (45 cases); Young's modulus 18% low and 21% (29 cases); index 1% high and 3% (34 cases); dielectric constant κ 3% low and 37% (76 cases); Tauc gap 13% low and 23% (31 cases, and 1 with no value). Over amorphous materials of all sorts, they were 1% high and 2% for 50 bond lengths, and 1% high and 13% for 53 coordination numbers. No formation energy or thermal conductivity was compared.", "properties": {"density": {"bar": "met", "least_change_taken_as_resolved": "12%"}, "Young's modulus": {"bar": "missed, with an error in a change of 21% (23% among films), against a bar of 11% and 64% for predicting no change", "least_change_taken_as_resolved": "26%"}, "refractive index": {"bar": "missed, with an error in a change of 4.1% among films, against a bar of 3.5% and 19% for predicting no change", "least_change_taken_as_resolved": "7%"}, "dielectric constant κ": {"bar": "missed, with an error in a change of 37% (45% among films), against a bar of 15% and 90% for predicting no change", "least_change_taken_as_resolved": "57%"}, "Tauc gap": {"bar": "missed, with an error in a change of 23%, against a bar of 9% and 39% for predicting no change", "least_change_taken_as_resolved": "26%"}, "mean bond length": {"bar": "missed, with an error in a change of 2.7% among films, against a bar of 2% and 22% for predicting no change", "least_change_taken_as_resolved": "4%"}, "mean coordination number": {"bar": "missed, with an error in a change of 13% (15% among films), against a bar of 10% and 69% for predicting no change", "least_change_taken_as_resolved": "17%"}}}, "known_limit": "In the comparison with measurements, five of nine films with much La or Zr had a calculated κ of 1.6 to 1.8 times the measured one, though two of LaLuO₃ had a third too little. So a rise in κ that comes from adding either may not be real.", "atoms_in_the_cell": {"O": 68, "Ti": 19, "Zr": 15}, "density_g_per_cm3": 4.709, "youngs_modulus_gpa": 130.377, "mean_coordination": 6.265, "mean_bond_length_angstrom": 2.04, "formation_energy_ev_per_atom": -3.457, "static_dielectric_constant": 27.686, "refractive_index": 2.326, "tauc_gap_ev": 4.167, "bulk_modulus_gpa": 117.666, "shear_modulus_gpa": 49.561, "electronic_dielectric_constant": 5.14, "hse06_gap_between_levels_at_gamma_ev": 4.062, "failures": [], "structure_from_the_learned_potential": {"cubic_cell_side_angstrom": 10.583, "positions_angstrom": {"O": [[6.45, 9.752, 2.43], [9.421, 7.15, 10.249], [8.814, 6.687, 7.476], [4.429, 0.036, 5.685], [9.429, 4.549, 0.303], [3.592, 1.785, 3.71], [4.052, 0.418, 8.127], [3.901, 5.939, 0.104], [6.066, 6.094, 5.987], [6.205, 6.849, 3.476], [4.161, 10.524, 1.836], [6.344, 7.217, 0.332], [9.564, 4.562, 5.676], [9.856, 0.768, 1.99], [0.013, 4.446, 8.472], [6.622, 6.445, 8.602], [7.779, 8.835, 8.438], [8.437, 6.959, 5.066], [0.927, 2.46, 4.33], [7.605, 2.365, 1.443], [10.554, 2.264, 10.561], [9.054, 1.698, 5.527], [6.898, 1.375, 9.67], [7.879, 4.18, 8.87], [6.008, 4.095, 0.143], [7.986, 10.243, 0.459], [3.584, 6.086, 4.165], [10.382, 9.039, 1.516], [0.651, 2.123, 7.074], [2.748, 8.031, 6.012], [5.457, 1.952, 2.267], [1.837, 1.172, 1.727], [4.207, 1.597, 10.574], [1.116, 5.597, 5.388], [4.795, 4.557, 2.648], [9.871, 5.799, 3.103], [8.549, 10.526, 3.799], [0.34, 7.861, 7.428], [7.441, 3.313, 6.559], [5.217, 8.287, 7.403], [4.262, 7.794, 1.985], [1.268, 5.901, 0.615], [9.274, 9.69, 6.521], [3.186, 2.171, 6.446], [2.196, 9.409, 0.534], [9.273, 3.102, 3.504], [0.281, 7.891, 4.918], [2.988, 9.778, 3.858], [1.799, 7.406, 2.706], [5.2, 9.557, 10.256], [5.075, 3.804, 5.677], [5.212, 3.015, 8.266], [6.781, 9.217, 5.302], [9.947, 9.853, 9.35], [3.231, 8.648, 8.817], [1.836, 0.627, 9.427], [2.346, 3.299, 8.973], [7.037, 4.442, 3.908], [7.533, 5.315, 1.69], [0.494, 10.555, 4.617], [9.057, 1.644, 8.56], [2.881, 3.689, 0.94], [6.965, 0.524, 7.23], [6.492, 1.505, 4.808], [1.915, 10.353, 6.763], [4.384, 5.449, 8.358], [1.602, 4.591, 2.961], [8.289, 7.777, 2.268]], "Ti": [[6.397, 3.789, 1.889], [9.988, 6.474, 6.045], [3.697, 9.268, 7.081], [0.468, 9.296, 6.128], [5.206, 5.17, 4.516], [2.063, 7.02, 4.709], [6.139, 7.917, 2.016], [0.289, 4.235, 4.059], [3.55, 10.302, 9.825], [9.549, 8.209, 8.692], [8.683, 9.746, 2.071], [7.912, 10.576, 5.613], [7.995, 0.155, 8.814], [2.931, 9.056, 2.192], [2.132, 1.741, 7.943], [10.006, 1.327, 3.752], [3.385, 1.981, 1.752], [7.787, 2.939, 4.815], [8.021, 6.174, 3.395]], "Zr": [[5.035, 0.291, 3.724], [9.561, 3.242, 7.308], [10.499, 7.015, 1.577], [0.81, 4.106, 10.247], [2.253, 0.997, 5.0], [4.846, 7.294, 9.378], [0.554, 0.201, 0.388], [7.832, 5.792, 10.248], [3.088, 5.661, 1.986], [7.102, 7.731, 6.682], [4.121, 3.956, 9.798], [8.544, 2.739, 10.321], [6.151, 4.702, 7.515], [6.056, 0.619, 0.761], [5.232, 1.741, 6.711]]}}, "structure_relaxed_by_dft": {"cubic_cell_side_angstrom": 10.588, "positions_angstrom": {"O": [[6.46, 9.765, 2.434], [9.426, 7.15, 10.257], [8.827, 6.689, 7.479], [4.423, 0.029, 5.696], [9.425, 4.537, 0.298], [3.591, 1.788, 3.721], [4.074, 0.408, 8.132], [3.91, 5.939, 0.108], [6.08, 6.088, 5.983], [6.199, 6.848, 3.462], [4.168, 10.539, 1.862], [6.348, 7.214, 0.338], [9.57, 4.564, 5.681], [9.862, 0.77, 1.997], [0.009, 4.411, 8.482], [6.636, 6.456, 8.597], [7.797, 8.835, 8.449], [8.442, 6.967, 5.066], [0.922, 2.466, 4.314], [7.605, 2.35, 1.435], [10.542, 2.253, 10.57], [9.042, 1.709, 5.521], [6.896, 1.363, 9.662], [7.886, 4.179, 8.857], [6.038, 4.107, 0.141], [7.99, 10.236, 0.451], [3.591, 6.085, 4.158], [10.387, 9.052, 1.516], [0.656, 2.11, 7.056], [2.794, 8.021, 6.001], [5.455, 1.968, 2.276], [1.848, 1.159, 1.73], [4.218, 1.612, 0.009], [1.118, 5.607, 5.39], [4.812, 4.565, 2.642], [9.873, 5.806, 3.118], [8.552, 10.542, 3.798], [0.343, 7.878, 7.424], [7.427, 3.3, 6.56], [5.235, 8.294, 7.409], [4.26, 7.814, 1.994], [1.259, 5.9, 0.626], [9.256, 9.701, 6.515], [3.192, 2.16, 6.465], [2.205, 9.408, 0.537], [9.262, 3.11, 3.506], [0.288, 7.907, 4.921], [2.962, 9.799, 3.873], [1.8, 7.422, 2.714], [5.19, 9.559, 10.291], [5.071, 3.794, 5.669], [5.218, 3.01, 8.279], [6.775, 9.213, 5.293], [9.968, 9.857, 9.352], [3.242, 8.648, 8.815], [1.857, 0.638, 9.44], [2.355, 3.299, 8.99], [7.046, 4.449, 3.912], [7.545, 5.317, 1.692], [0.478, 10.578, 4.638], [9.057, 1.636, 8.548], [2.877, 3.693, 0.954], [6.964, 0.516, 7.229], [6.492, 1.489, 4.81], [1.922, 10.338, 6.766], [4.404, 5.444, 8.366], [1.591, 4.621, 2.966], [8.3, 7.782, 2.274]], "Ti": [[6.408, 3.786, 1.894], [9.995, 6.493, 6.042], [3.719, 9.272, 7.048], [0.45, 9.325, 6.125], [5.205, 5.17, 4.516], [2.071, 7.026, 4.703], [6.131, 7.931, 2.012], [0.289, 4.248, 4.071], [3.544, 10.281, 9.793], [9.568, 8.206, 8.703], [8.682, 9.761, 2.07], [7.898, 10.577, 5.6], [7.995, 0.143, 8.81], [2.93, 9.083, 2.199], [2.126, 1.757, 7.949], [9.996, 1.352, 3.748], [3.392, 1.989, 1.767], [7.766, 2.941, 4.816], [8.021, 6.186, 3.386]], "Zr": [[5.037, 0.29, 3.736], [9.558, 3.231, 7.298], [10.512, 7.028, 1.594], [0.8, 4.098, 10.266], [2.246, 1.002, 5.011], [4.848, 7.29, 9.382], [0.556, 0.199, 0.389], [7.84, 5.794, 10.25], [3.09, 5.672, 1.984], [7.109, 7.728, 6.682], [4.132, 3.946, 9.813], [8.53, 2.73, 10.306], [6.157, 4.705, 7.526], [6.052, 0.626, 0.766], [5.245, 1.743, 6.727]]}}, "run_times": ["melt and quench on the learned potential PET-MAD-S 1.6 (with VASP's single points, to correct its pressure), 6 runs (102 atoms): 11,440 to 12,103 s each on 4 vCPUs (AMD EPYC).", "r²SCAN+rVV10 relaxation in VASP, 6 runs (102 atoms): 430 to 1,301 s each on 16 vCPUs (AMD EPYC, Intel Xeon).", "r²SCAN response to a field in VASP, 4 runs (102 atoms): 1,087 to 2,893 s each on 16 vCPUs (AMD EPYC, Intel Xeon).", "r²SCAN+rVV10 force constants in VASP, 4 runs (102 atoms): 555 to 1,235 s each on 16 vCPUs (AMD EPYC, Intel Xeon).", "r²SCAN+rVV10 elastic constants in VASP, 6 runs (102 atoms): 1,015 to 4,184 s each on 16 vCPUs (AMD EPYC, Intel Xeon).", "HSE06 levels in VASP, 4 runs (102 atoms): 229 to 415 s each on 16 vCPUs (AMD EPYC, Intel Xeon).", "r²SCAN optical spectrum in VASP, 4 runs (102 atoms): 701 to 1,091 s each on 16 vCPUs (AMD EPYC, Intel Xeon)."]}